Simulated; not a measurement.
{"formula": "NaAgInF6", "space_group": "P4_2nm", "property": "Bader charges", "method": {"name": "r²SCAN, with Bader's analysis of the density", "program": "our DFT code", "known_error": "In our tests on over 100 crystals, our DFT code's and VASP's mean charges of an element differed by 0.01 e in the median, and by about 0.3 e at most, in perchlorates, where our DFT code's match a calculation with all the electrons."}, "notes": ["Sites are numbered by element in the order of the structure's list, and are given only where an element's atoms differ by 0.05 e or more.", "A Bader charge is not an oxidation state: in a salt it's usually smaller, and in an alloy it also counts how the atoms share the space.", "Our own script averages the atoms' charges, and gives any maximum of the density on a bond between two like atoms of a non-metal or metalloid to those atoms.", "The remaining notes are on the crystal's structure and ground state.", "r²SCAN can choose the wrong magnetic order, or give one to a crystal that really has none."], "caution": "The crystal's structure or ground state is in some doubt; see the notes after the results.", "values": {"mean_charges_e": {"Na": 0.91, "Ag": 1.32, "In": 2.2, "F": -0.74}, "charges_of_unlike_sites_e": {"F1": -0.76, "F2": -0.71, "F3": -0.75}, "mean_basin_volumes_Å3": {"Na": 8.0, "Ag": 15.5, "In": 11.4, "F": 15.6}}, "structure": {"cell": {"a": 4.95, "c": 10.475}, "sites": [["Na", "2a", 0, 0, 0], ["Ag", "2a", 0, 0, 0.3318], ["In", "2a", 0, 0, 0.6641], ["F", "4c", 0.19, 0.19, 0.5124], ["F", "4c", 0.1997, 0.1997, 0.8202], ["F", "4c", 0.2077, 0.2077, 0.1668]], "relaxed_in": "r²SCAN", "starting_structure": "a calculated one from the Alexandria database"}, "ground_state": {"method": "r²SCAN", "program": "our DFT code", "energy_above_hull_meV_per_atom": 36, "magnetic_order": "antiferromagnetic"}, "notes_on_the_results": {"notes": ["The remaining notes are on the crystal's structure and ground state.", "Without a U, the gap in r²SCAN of a compound with moments on an open d shell can be several times too narrow."]}, "run_times": {"this_property": ["Our DFT code, r²SCAN single point with Bader charges (36 atoms, 72 k-points, spin-polarised): 3.1 min on 16 vCPUs (Intel Xeon)."]}}